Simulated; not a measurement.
{"formula": "BaYS2", "space_group": "R-3m", "property": "relaxed structure and formation energy", "method": {"name": "r²SCAN+rVV10", "program": "dft"}, "notes": ["A learned potential took the relaxation's first steps, and DFT finished it. No distortion of lower symmetry was looked for, except any that an order of spins or orbitals brings, so the crystal may be unstable against one.", "The hull is built from a list of measured and predicted phases of these elements, in the same method. Most of those were relaxed by a learned potential and then loosely by DFT, which in a few left the potential's cell as it was.", "In our tests the cohesive energies of 22 transition metals missed by 0.4 eV per atom on average, and a compound carries its elements' errors in proportion.", "The states at the Fermi level are averaged over about 0.1 eV.", "The formation energy is relative to bcc Ba, hcp Y (ferromagnetic in r²SCAN+rVV10, unlike the real metal; the moments lower that metal by about 40 meV per Y atom) and orthorhombic S₈.", "Our list of phases has no other structure of this formula, so none was compared."], "values": {"formation_energy_eV_per_atom": -2.371, "energy_above_hull_meV_per_atom": 7, "cohesive_energy_eV_per_atom": 5.55, "band_gap_eV": 0.0, "states_at_fermi_level_per_eV_per_atom": 0.36, "unenhanced_sommerfeld_coefficient_mJ_per_K2_per_mol_of_atoms": 0.86, "density_g_per_cm3": 4.71, "volume_Å3_per_atom": 25.6, "magnetic_order": "none", "dimensions_of_bonding": 3, "is_polar": false, "nearest_neighbours_Å": {"Y–S": 2.79, "Ba–S": 3.13}, "neighbours": {"Ba": "6 S at 3.13 Å [BaS₆ octahedron, angles 82 to 98°]", "Y": "6 S at 2.79 Å [YS₆ octahedron, angles 86 to 94°]", "S": "3 Y at 2.79 Å and 3 Ba at 3.13 Å"}, "lowest_mixture_of_other_formulas": [{"formula": "BaS", "space_group": "Fm-3m", "share_of_atoms": 0.5, "formation_energy_eV_per_atom": -2.448, "structure_is_from": "the Materials Project"}, {"formula": "YS", "space_group": "Fm-3m", "share_of_atoms": 0.5, "formation_energy_eV_per_atom": -2.308, "structure_is_from": "the Materials Project"}], "energy_above_that_mixture_meV_per_atom": 7}, "structure": {"cell": {"a": 4.085, "c": 21.265}, "sites": [["Ba", "3a", 0, 0, 0], ["Y", "3b", 0, 0, 0.5], ["S", "6c", 0, 0, 0.2369]], "relaxed_in": "r²SCAN+rVV10", "before_relaxation": {"source": "a calculated one from the Alexandria database", "space_group": "R-3m", "cell": {"a": 4.119, "c": 21.439}, "sites": [["Ba", "3a", 0, 0, 0], ["Y", "3b", 0, 0, 0.5], ["S", "6c", 0, 0, 0.2365]]}}, "notes_on_the_results": {"notes": ["Through its 6 S, Ba shares edges with 6 Ba and 6 Y, and corners with 6 Y. Through its 6 S, Y shares edges with 6 Ba and 6 Y, and corners with 6 Ba.", "The relaxed crystal is itself among the listed phases, one from Alexandria.", "No lower state came from starting with parallel or opposed spins."], "on_the_method": {"known_error": "On compounds with a large volume per atom in our tests, it missed measured formation enthalpies by 0.06 eV per atom and volumes by 1.7% on average. Its competing phases and elements may have used any of our builds. Put on one zero, their energies agreed within 0.13 meV per atom in nine of ten, but about one magnetic run in fifty ended in another state."}}, "run_times": {"relaxation_and_ground_state": ["The learned potential PET-MAD, first guess at the structure, which DFT may not use (4 atoms): 15 s on 4 vCPUs (AMD EPYC).", "r²SCAN+rVV10 single point, 6 runs: from 5 s (4 atoms, 392 k-points, light settings) to 10 s (8 atoms, 196 k-points, spin-polarised, light settings) on 4 vCPUs (AMD EPYC), summing to 48 s.", "r²SCAN+rVV10 single point, 2 runs (8 atoms, 196 k-points, spin-polarised, light settings): 7 to 8 s each on 16 vCPUs (AMD EPYC).", "r²SCAN+rVV10 relaxation (4 atoms, 392 k-points, 5 steps): 10 s on 4 vCPUs (AMD EPYC).", "r²SCAN+rVV10 relaxation (4 atoms, 2,048 k-points, 4 steps): 11 s on 16 vCPUs (AMD EPYC).", "r²SCAN+rVV10 single point with band energies (4 atoms, 500 k-points, bands at 213 k-points): 13 s on 4 vCPUs (AMD EPYC).", "Together these used 13 vCPU-minutes."]}}